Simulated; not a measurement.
{"defect": "La in place of Si", "place": "1.5 Å into the amorphous Si₄O₅N₂ from interface 2, Si(001) under Si₄O₅N₂", "stack": "Si₄O₅N₂ on Si(001)", "series": ["an impurity on one Si site of amorphous Si₄O₅N₂ (at atom Si168) in a stack of Si₄O₅N₂ on Si(001), by its element"], "model": "The clean cell has 236 atoms and is 11.5 × 11.5 Å in the plane. It repeats 18 Å of Si and 11 Å of amorphous Si₄O₅N₂, with no vacuum. In the plane the Si has r²SCAN's lattice constant (a = 5.444 Å). The film is one small, fully bonded network of about 2.4 g/cm³, which stands in for the glass. The channel's atoms with one, two and three bonds to O or N number 4, 4 and 1 at interface 1, and 4, 5 and 3 at interface 2. The cell is one of 48 networks that were annealed by switching bonds under a model of springs, with six H atoms on chosen sorts of site. The learned potential PET-MAD relaxed the lowest, and r²SCAN chose among eight for a low energy, a clean gap, a small field in the channel and a usual density. The cell was aged until 47 anneals and pushes with PET-MAD proposed nothing that r²SCAN put 0.01 eV lower. r²SCAN then relaxed its atoms and its period. A real interface has many local structures, and this is only one.", "method": "Plane-wave PAW DFT in our DFT code, with waves that fade out about a cutoff of 510 eV and end at 561, the one k-point (¼, ¼, ¼) and 0.01 eV of Gaussian smearing. The meta-GGA r²SCAN and the screened hybrid HSE06 each relaxed all the atoms, at a fixed lattice. The learned potential PET-MAD, which knows no charge, relaxed 71 starts near this site and proposed 17 forms. Rough neutral single points, and then the relaxed states' orbitals, suggested which charges could be stable with the Fermi level between about -1.6 and 2.7 eV on HSE06's scale below. No charge past ±4 was tried, nor past ±2 in a cell that differs from the clean one only by an O atom or an added H. r²SCAN relaxed the likeliest forms, and some that were built by rule, with the charge +1, 0 or −1. In each charge that it held, it also relaxed any new form among the lowest two that another learned potential found from those forms and 32 or more distortions. That search had two rounds, whose starts and forms are counted together, repeats included. The second had more and other distortions, and handed up to twice as many forms to r²SCAN. HSE06 relaxed the lowest of them and further starts, with the charge +1, 0 or −1. Each charge's lowest state was then solved again, in every functional, with a free spin and a search for lower electronic states. A charge counts only if it stays at the defect. Its periodic images are removed by this study's own solution of Komsa and Pasquarello's model, with a Gaussian charge and a fitted dipole between layers of calculated permittivity, lined up at the far atoms. As a check, HSE06 relaxed each state again in a cell of twice the area, without that search. A layer's band edges are calculated apart, in the same functional on a k-mesh, and lined up by the potential at its inner atoms. They are the bulk material's, and lack a thin layer's confinement, though a monolayer's are those of the lone sheet. A crystal's have r²SCAN's shift from spin–orbit coupling, which nothing else has, and a glass's lie in the tails of its bands. No energy has vibrations or temperature.", "known_errors": "Against 10 measured levels of dangling bonds at Si and SiC under SiO₂, HSE06 was 0.58 eV off on average (28% of the gap). That failed our check, as it did no better between like cases than predicting no change. On Si its +1/0 levels were on average 0.31 eV too low (28%), and its 0/−1 levels 0.13 eV too high (12%). On SiC those of a C adatom over a second-layer C, which may not be the measured centre, were 2.01 eV too high (62%). Against 46 measured levels of main-group defects in bulk crystals, placed in the middle of such stacks' channels, HSE06 gave a value for 43, and was 0.13 eV off on average (7% of the gap). That missed our marks, but beat predicting no change between like cases. Against 24 measured levels of transition metals placed likewise, HSE06 was 0.18 eV off on average (13% of the gap). That passed our check. Against 9 measured levels in insulators, which are less surely assigned, HSE06 gave a value for 7, and was 0.54 eV off on average (8% of the insulator's calculated gap), mostly too low. That missed our marks, but beat predicting no change between like cases. Against 36 measured valence offsets at insulators, HSE06 was 0.73 eV off on average (36% of their size), mostly too low. That missed our marks, but beat predicting no change between like cases. HSE06's isotropic hyperfine couplings were a median of 22% from 9 measured ones. That missed our marks, but beat predicting no change between like cases. A 4×4 k-mesh moved r²SCAN's formation energies of seven defects by up to 0.03 eV (about 1%) in a stack on Si that is 12 Å wide, and a Si vacancy's by 0.18 eV (about 5%) in one of 11 Å. The search for forms had one round unless the method says two, and it can miss a lower one, above all in a glass. After one round, a harder search put some charge over 0.1 eV lower in r²SCAN in 18 of 70 random defects, by 0.55 eV on average (19% of those formation energies) and up to 1.3. After two, a third round did so in 8 of 50 others, by 0.47 eV on average (23% of those formation energies) and up to 1.0. A state with fewer than two unpaired electrons had our DFT code's light search for lower electronic states, and its standard one lowered none of 180 such states. In 139 defects, VASP's r²SCAN levels on the same structures differed by 0.02 eV on average (0.8% of the first layer's HSE06 gap).", "notes": ["The defect may have further levels in its own layer's wider gap, since a charge whose orbital lies in the bands of Si can't be kept on it here.", "At a level outside the gap of Si, one of the two charges would in time give its carrier to those bands. It stays at the defect here, since this thin cell's gap is wider or its own atoms hold it."], "conventions": "Edges, levels and orbitals count from each functional's own valence edge of Si, where that layer comes nearest to the defect. A formation energy has the Fermi level there, and exchanges atoms with double hcp La and Si. A solid element has its r²SCAN structure, a dense k-mesh, and no spin unless it's Cr, Mn, Fe, Co or Ni. A hybrid's energy for a metal is a doubtful zero, as the program often warned there of an unstable state, and its search lowered Co and Ni by 0.1 to 0.3 eV an atom. Atoms keep their numbers in the clean stack. The near atoms' places count from the defect's centre, with z across the layers. Each is at its periodic image nearest that, so a bond may cross the cell's edge. An IAO charge is an atom's charge in our DFT code's intrinsic atomic orbitals. A distortion includes any shift of whole layers against each other, which so small a cell can exaggerate.", "the_site_in_the_clean_stack_in_HSE06": {"atoms": [{"atom": "Si168", "bonds_angstrom": ["O 1.595", "O 1.607", "O 1.609", "N 1.722"], "bond_angles_degrees": [102.7, 105.7, 108.7, 110.3, 113.8, 115.6], "iao_charge": 1.76}]}, "band_edges_eV": {"HSE06": {"Si": {"valence": 0.0, "conduction": 1.13}, "amorphous Si₄O₅N₂": {"valence": -2.26, "conduction": 3.74}}, "HISS": {"Si": {"valence": 0.0, "conduction": 1.41}, "amorphous Si₄O₅N₂": {"valence": -2.59, "conduction": 4.27}}, "TASK": {"Si": {"valence": 0.0, "conduction": 1.0}, "amorphous Si₄O₅N₂": {"valence": -2.18, "conduction": 4.44}}, "r²SCAN": {"Si": {"valence": 0.0, "conduction": 0.76}, "amorphous Si₄O₅N₂": {"valence": -1.86, "conduction": 3.18}}, "G₀W₀ from HSE06, in the bulk crystal, on HSE06's scale, with no like correction to the defect's levels": {"known_error": "G₀W₀'s edges aren't shown to be better than the hybrids'. It has no vertex terms or vibrations, its gap of Si is 1.41 eV, or 26% over the 1.12 measured at room temperature, and a start from r²SCAN made seven crystals' gaps 6 to 15% narrower.", "Si": {"valence": -0.55, "conduction": 0.86}}}, "lowest held charges as the Fermi level rises through the gap of Si": {"HSE06": ["0", "−1"], "HISS": ["0", "−1"], "TASK": ["0", "−1"], "r²SCAN": ["0", "−1"]}, "charge_transition_levels": [{"charges": "+1/0", "eV": {"HSE06": -0.28, "HISS": -0.21, "TASK": -0.49, "r²SCAN": -0.42}, "against Si": {"under the valence edge": ["HSE06", "HISS", "TASK", "r²SCAN"]}, "in_HSE06": {"both_charges_can_be_the_lowest": true, "mass_weighted_distortion_angstrom_root_u": 10.4, "note": "The two charges differ in their bonds, so the distortion and any relaxation energy include that rebonding, which may have a barrier.", "from the edges of Si, eV": {"over_valence": -0.28, "under_conduction": 1.41}, "from the edges of amorphous Si₄O₅N₂, eV": {"over_valence": 1.98, "under_conduction": 4.02}, "at the fixed atoms of charge +1": {"vertical_level_eV": 0.19, "relaxation_energy_eV": 0.47}, "eV in a cell of twice the area": -0.36}}, {"charges": "0/−1", "eV": {"HSE06": 0.48, "HISS": 0.76, "TASK": 0.29, "r²SCAN": 0.25}, "against Si": {"in the gap": ["HSE06", "HISS", "TASK", "r²SCAN"]}, "in_HSE06": {"both_charges_can_be_the_lowest": true, "mass_weighted_distortion_angstrom_root_u": 2.6, "from the edges of Si, eV": {"over_valence": 0.48, "under_conduction": 0.65}, "from the edges of amorphous Si₄O₅N₂, eV": {"over_valence": 2.73, "under_conduction": 3.27}, "at the fixed atoms of charge 0": {"vertical_level_eV": 0.75, "relaxation_energy_eV": 0.27}, "eV in a cell of twice the area": 0.5}}], "U = E(q+1) + E(q−1) − 2E(q), in eV, by q": {"0": {"HSE06": 0.76, "HISS": 0.97, "TASK": 0.78, "r²SCAN": 0.67}}, "charge_states": [{"charge": "+1", "formation_energy_eV": {"HSE06": 0.87, "HISS": 1.06, "r²SCAN": 0.82}, "in_HSE06": {"net_spin_moment_mu_B": 0, "atoms": [{"atom": "La237", "bonds_angstrom": {"O210": 2.179, "O225": 2.21, "N133": 2.338, "O201": 2.797, "N123": 2.944, "O193": 3.058}, "iao_charge": 1.21}], "new_bonds_angstrom": {"Si17–O201": 1.73, "N123–La237": 2.94, "N133–La237": 2.34, "O193–La237": 3.06, "O201–La237": 2.8, "O210–La237": 2.18, "O225–La237": 2.21}, "largest_move_of_a_host_atom_angstrom": {"within 5 Å": 1.75, "beyond": 0.27}, "localised_orbitals": [{"eV": 0.12, "spin": "both", "filling": 0.0, "share_on_the_near_atoms": 0.35, "largest_shares": {"Si7": 0.27, "Si18": 0.1, "Si26": 0.06, "Si35": 0.06}}], "included_correction_for_periodic_images_eV": 0.04, "near_atoms_angstrom": {"La237": [0.0, 0.13, -0.11], "O225": [1.5, -0.61, 1.33], "O210": [1.18, -0.85, -1.65], "N133": [1.32, 2.05, -0.3], "O201": [-0.86, 0.83, 2.46], "O193": [-2.78, -0.15, 1.14], "N123": [-1.28, 2.78, -0.35], "O236": [-0.89, -2.42, -1.74], "Si152": [0.41, -1.84, -2.62], "Si172": [0.32, 3.3, 0.11], "Si7": [-2.06, -0.24, 2.6], "O235": [-0.57, 2.08, -2.85], "Si1": [2.81, -0.4, 2.21], "Si159": [2.63, 2.18, -1.34], "Si151": [-1.8, 2.71, -2.0], "O233": [0.16, 3.59, 1.71], "O192": [-0.06, -0.98, -3.89]}}, "change of HSE06's formation energy in a cell of twice the area, eV": -0.03}, {"charge": "0", "formation_energy_eV": {"HSE06": 0.59, "HISS": 0.85, "r²SCAN": 0.41}, "in_HSE06": {"net_spin_moment_mu_B": 1, "atoms": [{"atom": "La237", "bonds_angstrom": {"O225": 2.174, "O210": 2.184, "N133": 2.39, "O201": 2.811, "O193": 2.91, "N123": 3.07}, "iao_charge": 1.23}, {"atom": "Si7", "bonds_angstrom": {"O201": 1.652, "O193": 1.681, "Si17": 2.354}, "bond_angles_degrees": [98.3, 106.7, 122.5], "iao_charge": 0.89, "iao_charge_in_the_clean_stack": 1.08}, {"atom": "Si18", "bonds_angstrom": {"O201": 1.687, "Si21": 2.356, "Si9": 2.394, "Si27": 2.476}, "bond_angles_degrees": [98.9, 104.2, 106.0, 106.3, 114.8, 127.0], "iao_charge": 0.43, "iao_charge_in_the_clean_stack": -0.18}], "new_bonds_angstrom": {"Si18–O201": 1.69, "N123–La237": 3.07, "N133–La237": 2.39, "O193–La237": 2.91, "O201–La237": 2.81, "O210–La237": 2.18, "O225–La237": 2.17}, "broken_bonds_angstrom": {"Si7–Si18": 2.82}, "largest_move_of_a_host_atom_angstrom": {"within 5 Å": 2.05, "beyond": 0.27}, "hirshfeld_spins": {"Si7": 0.37, "Si17": 0.1}, "hyperfine_couplings_MHz": [{"atom": "Si7", "isotope": "Si-29", "isotropic": -456.1, "principal_values": [-557.5, -408.2, -402.6]}, {"atom": "Si17", "isotope": "Si-29", "isotropic": -63.6, "principal_values": [-92.4, -50.2, -48.3]}, {"atom": "Si36", "isotope": "Si-29", "isotropic": -53.8, "principal_values": [-66.8, -47.4, -47.1]}, {"atom": "O193", "isotope": "O-17", "isotropic": -5.9, "principal_values": [-21.8, 1.6, 2.4]}], "localised_orbitals": [{"eV": 0.79, "spin": "down", "filling": 0.0, "share_on_the_near_atoms": 0.36, "largest_shares": {"Si7": 0.28, "Si17": 0.09, "Si27": 0.05}}], "included_correction_for_periodic_images_eV": 0.0, "near_atoms_angstrom": {"La237": [0.0, 0.0, 0.0], "O225": [1.63, -0.58, 1.32], "O210": [1.17, -0.86, -1.63], "N133": [1.28, 1.99, -0.35], "O201": [-1.1, -1.18, 2.3], "O193": [-2.75, 0.14, 0.93], "N123": [-1.33, 2.74, -0.4], "O236": [-0.87, -2.44, -1.68], "Si152": [0.4, -1.85, -2.58], "Si172": [0.28, 3.22, 0.08], "Si7": [-2.31, -0.08, 2.54], "O235": [-0.61, 2.09, -2.91], "Si159": [2.6, 2.15, -1.35], "Si1": [2.91, -0.39, 2.23], "O233": [0.11, 3.4, 1.7], "Si151": [-1.83, 2.7, -2.04], "O192": [-0.1, -0.99, -3.86], "Si18": [-1.01, -2.4, 3.46], "Si17": [-1.41, 1.66, 3.85], "Si9": [-0.37, -4.21, 2.03], "Si21": [0.73, -2.16, 5.03], "Si27": [-3.11, -2.19, 4.74]}}, "change of HSE06's formation energy in a cell of twice the area, eV": -0.11, "higher_forms_without_the_electronic_search": {"HSE06": [{"eV_higher": 0.19, "net_spin_moment_mu_B": 1, "new_bonds_angstrom": {"Si17–O201": 1.7, "N123–La237": 2.96, "N133–La237": 2.36, "O193–La237": 2.83, "O201–La237": 2.79, "O210–La237": 2.2, "O225–La237": 2.2}, "broken_bonds_angstrom": {"Si7–Si17": 2.73}}], "r²SCAN": [{"eV_higher": 0.2, "net_spin_moment_mu_B": 1, "new_bonds_angstrom": {"Si17–O201": 1.71, "N123–La237": 2.96, "N133–La237": 2.37, "O193–La237": 2.82, "O201–La237": 2.77, "O210–La237": 2.21, "O225–La237": 2.21}, "broken_bonds_angstrom": {"Si7–Si17": 2.71}}]}}, {"charge": "−1", "formation_energy_eV": {"HSE06": 1.06, "HISS": 1.61, "r²SCAN": 0.66}, "in_HSE06": {"net_spin_moment_mu_B": 0, "atoms": [{"atom": "La237", "bonds_angstrom": {"O225": 2.173, "O210": 2.209, "N133": 2.422, "O201": 2.694, "O193": 2.815, "N123": 3.033}, "iao_charge": 1.24}, {"atom": "Si7", "bonds_angstrom": {"O201": 1.697, "O193": 1.738, "Si17": 2.383}, "bond_angles_degrees": [93.9, 102.2, 113.7], "iao_charge": 0.65, "iao_charge_in_the_clean_stack": 1.08}, {"atom": "Si18", "bonds_angstrom": {"O201": 1.671, "Si21": 2.357, "Si9": 2.376, "Si27": 2.472}, "bond_angles_degrees": [99.2, 100.8, 105.9, 106.8, 116.0, 128.6], "iao_charge": 0.43, "iao_charge_in_the_clean_stack": -0.18}], "new_bonds_angstrom": {"Si18–O201": 1.67, "N123–La237": 3.03, "N133–La237": 2.42, "O193–La237": 2.82, "O201–La237": 2.69, "O210–La237": 2.21, "O225–La237": 2.17}, "broken_bonds_angstrom": {"Si7–Si18": 2.76}, "largest_move_of_a_host_atom_angstrom": {"within 5 Å": 2.07, "beyond": 0.22}, "included_correction_for_periodic_images_eV": 0.02, "near_atoms_angstrom": {"La237": [-0.07, 0.03, 0.12], "O210": [1.08, -0.8, -1.58], "O225": [1.62, -0.57, 1.34], "N133": [1.27, 1.99, -0.32], "O201": [-1.11, -1.23, 2.26], "O193": [-2.76, 0.12, 0.94], "N123": [-1.33, 2.74, -0.39], "O236": [-0.91, -2.45, -1.69], "Si152": [0.37, -1.82, -2.54], "Si172": [0.28, 3.24, 0.09], "Si7": [-2.43, -0.22, 2.61], "Si159": [2.58, 2.14, -1.33], "O235": [-0.62, 2.1, -2.92], "Si1": [2.91, -0.39, 2.24], "Si151": [-1.84, 2.7, -2.02], "O233": [0.12, 3.45, 1.7], "O192": [-0.09, -1.0, -3.86], "Si18": [-0.99, -2.43, 3.42], "Si17": [-1.38, 1.59, 3.77], "Si9": [-0.34, -4.24, 2.01], "Si21": [0.73, -2.16, 5.01], "Si27": [-3.11, -2.12, 4.64]}}, "change of HSE06's formation energy in a cell of twice the area, eV": -0.09, "higher_forms_without_the_electronic_search": {"r²SCAN": [{"eV_higher": 0.34, "net_spin_moment_mu_B": 0, "new_bonds_angstrom": {"Si17–O201": 1.69, "N123–La237": 2.98, "N133–La237": 2.41, "O193–La237": 2.71, "O201–La237": 2.7, "O210–La237": 2.24, "O225–La237": 2.2}, "broken_bonds_angstrom": {"Si7–Si17": 2.72}}, {"eV_higher": 0.45, "net_spin_moment_mu_B": 0, "new_bonds_angstrom": {"N123–La237": 3.18, "N133–La237": 2.39, "O201–La237": 2.24, "O210–La237": 2.28, "O225–La237": 2.27, "O236–La237": 2.96}}]}}], "agreement_of_the_functionals": {"formation_energies_of_one_sign": "3 of 3"}, "run_times": ["r²SCAN relaxation in our DFT code, 26 runs (236 atoms): 60 to 953 s each on 16 vCPUs (AMD EPYC, AMD EPYC 9755, Intel Xeon, Intel Xeon Platinum 8488C).", "search of the defect's forms with the learned potential PET-MAD, 2 runs (236 atoms): 328 to 555 s each on 16 vCPUs (AMD EPYC).", "r²SCAN single point with a search for lower states in our DFT code, 4 runs (236 atoms): 93 to 1,084 s each on 16 vCPUs (AMD EPYC, AMD EPYC 9755, Intel Xeon, Intel Xeon 6975P-C).", "r²SCAN rough single points on the proposed forms in our DFT code, 5 runs (236 atoms): 50 to 145 s each on 16 vCPUs (AMD EPYC, Intel Xeon).", "relaxations with a learned potential, and not DFT, 4 runs (236 atoms): 7 to 13 s each on one shared H100.", "HSE06 relaxation in our DFT code, 5 runs (236 atoms): 245 to 1,158 s each on 16 vCPUs (AMD EPYC, Intel Xeon, Intel Xeon 6975P-C).", "HSE06 single point with a search for lower states in our DFT code (236 atoms): 29 s on one H200.", "HSE06 single point with a search for lower states in our DFT code, 5 runs (236 atoms): 30 to 44 s each on one H100.", "HISS single point with a search for lower states in our DFT code, 3 runs (236 atoms): 63 to 80 s each on one H100.", "HISS single point with a search for lower states in our DFT code (236 atoms): 48 s on one H200.", "TASK single point with a search for lower states in our DFT code, 3 runs (236 atoms): 15 to 19 s each on one H100.", "TASK single point with a search for lower states in our DFT code (236 atoms): 90 s on 16 vCPUs (AMD EPYC).", "r²SCAN relaxation in our DFT code (236 atoms): 15 s on one H100.", "HSE06 relaxation in our DFT code (472 atoms): 36 s on one H200.", "HSE06 relaxation in our DFT code, 3 runs (472 atoms): 42 to 74 s each on one H100."]}